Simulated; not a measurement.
{"property": "capture of carriers at a defect's level", "host": "β-Ga₂O₃", "formula": "Ga2O3", "space_group": "C2/m", "defect": "F on a site of O next to N on a site of O", "symbol": "F_O–N_O", "level": "(+2/+1)", "lies_on": "site 1 of O's 3 kinds (3 Ga at a mean 1.91 Å in the crystal) and site 3 of O's 3 kinds (3 Ga at a mean 1.87 Å in the crystal)", "series": ["Capture at the levels of F_O–N_O in β-Ga₂O₃", "Capture at the (+2/+1) level of F_O in β-Ga₂O₃, alone and with a neighbouring defect", "Capture at the (+2/+1) level of N_O in β-Ga₂O₃, alone and with a neighbouring defect"], "method": "Every value is calculated by DFT, and not measured, in our plane-wave PAW DFT code. Each is under its method's name: the screened hybrid HSE06; DD-r²SCAN, which is r²SCAN with a share of 1/ε∞ = 0.265 of unscreened exact exchange; the middle-range hybrid HISS; or plain r²SCAN, whose gap is too narrow. The cell has 170 sites, on r²SCAN's lattice, with one mean-value k-point and smooth cutoffs centred on 510 eV (HSE06 and HISS) and 570 eV (DD-r²SCAN and r²SCAN). Each charge's start came from a search of many sites, shapes and spins in r²SCAN and HSE06, on an earlier build. HSE06 relaxed those starts. To find two states that a downhill path joins, one charge's structure is then given the other charge and relaxed. Each method relaxed both states at those spins, and followed each along the line through the minima, with closed shells kept unpolarised. Lower electronic states were searched for at both minima's structures, and not at the other points. The points take a looser SCF tolerance than the default, which moved a test's energy by under 0.2 meV. Where the carrier leaves its orbital on the defect, the difference of the two curves is extended as a straight line. Levels have Kumagai and Oba's correction (Phys. Rev. B 89, 195205), and count from that method's own band edges. The ions beyond the cell are added, as a second vibration that a point charge displaces, to the relaxation energies, Huang–Rhys factors, light, barriers and cross-sections. Cross-sections follow Alkauskas, Yan and Van de Walle (Phys. Rev. B 90, 075202), on each method's anharmonic curves. All take HSE06's electron–phonon coupling with the bands within 26 meV of the edge, uncorrected for the cell's charge, and a point charge's Sommerfeld factor at HSE06's harmonic mean mass. That analysis is by our own code. There is no spin–orbit coupling, dispersion term, vibrational entropy or narrowing of the gap by vibrations.", "lab_check": {"result": "This kind missed most of the marks that were set before it was compared with measurements. Only its levels passed. The figures are HSE06's, mostly for Si, Ge and GaN, and no gate oxide or silicon nitride was checked.", "levels": "Passed in HSE06 and DD-r²SCAN, and missed in the other two. 55 of 57 were found, and missed by 0.13 eV on average (10% of the gap), and by up to 0.67. DD-r²SCAN's missed by 0.13, HISS's by 0.18 and r²SCAN's by 0.28. Differences within a host missed by 0.14 eV, which is 90% of their mean size, though those over 0.2 eV had the right sign in 93% of pairs. The only three in oxides (Ga₂O₃ and ZnO) were all about 0.4 eV too shallow (34 to 71% of their depth). HSE06's gaps of GaN and AlN are 8% too narrow, and the other hybrids' 5 to 16% too wide. Oxides' gaps may be further off.", "relaxation_energies": "Missed. 20 were too large by 0.17 eV on average (53% of the measured mean), as an offset and not a factor, and the other hybrids' were larger still. In GaN about 0.07 eV of that comes from how the measured ones are defined. Changes within a host were good to 28%, and those over 0.1 eV had the right sign in 96% of pairs. Ten phonon energies were 37% too low, largely as they leave out the ions beyond the cell.", "light": "Missed. All 16 energies were too low, by 0.45 eV on average (17%; DD-r²SCAN's missed by 12% and HISS's by 11%) and by up to 1.3 in ZnO, though changes over 0.2 eV within a host all had the right sign. Ten widths in GaN were within 11% on average, but their order was unreliable.", "cross_sections": "Missed badly. 30 of 44 got a value. The 16 that release under three times their relaxation energy were off by a median factor of 10, and by up to 10⁵. The other 14 were off by a median factor of about 6,000, and by up to 10¹⁰ or more, nearly all too low, as were all 7 at attractive centres.", "barriers": "Missed. The cross-sections' own had a value for only 11, which missed by 0.02 eV on average, or as much as their size. Of the 16 classical barriers on the curves, 8 were under 0.1 eV, and the rest were 0.12 to 2.3 eV. So a high barrier or a small cross-section here doesn't show that the real capture is slow."}, "known_error": "A random sample, of 69 levels of 25 defects, was repeated in HSE06 in a cell about twice as large, at one k-point. In gaps over 2 eV the levels moved by 0.3% of the gap on average, the relaxation energies by 1.5% of their mean and the barriers by 5% of theirs. In narrower gaps those were 1.3%, 7% and 27%, the last mostly in a few cases. Cross-sections typically moved under twofold, but at worst by over 10⁵ (in Ge). By the later, fuller set of those repeats, about one in nine distances between the minima, and one in seven Huang–Rhys factors, moved by 10% or more. Searching 26 crossings in all coordinates changed their barriers by about 20% of their mean, and lowered 5 by over 0.1 eV. In a small cell, VASP's HSE06 repeated 172 sums of the two relaxation energies to 0.3% of their mean in the wider gaps, and to 0.5% in the narrower. In one more it ended in another electronic state, and was 55% higher. A barrier that rests on an extended curve is rough. Searching 61 defects again, with three times the random moves, found a lower state at 7 of their 183 stable charges (4%).", "definitions": "Q is the mass-weighted distance along the straight line from the higher charge's minimum (x = 0) to the lower's (x = 1). A charge's relaxation energy is its energy at the other's structure above its own minimum. Its phonon energy is from the cell's curvature along Q about that minimum, and its Huang–Rhys factor counts the phonons in its relaxation. A barrier on the curves is the least classical energy at which the two states meet, with the carrier at its band's edge. Tunnelling or a crossing off the line can make a real activation energy far lower, and a repulsive centre's field adds to it. Marcus's is (released − λ)²/4λ, for the mean relaxation energy λ, where the two are within twofold. A capture is inverted if it releases more than the final charge's relaxation energy. Light's energies are vertical ones, between the level and that band's edge. They're given where they lie in the gap and both charges keep the carrier on the defect, and don't show that it glows. A width is at half height, for a Gaussian. It takes one vibration along the line for all those in the cell, and so is narrower than they would give wherever soft and stiff ones both take part. A cross-section is for direct capture by many phonons alone, into one final structure, and is the coefficient over √(3kT/m), with the density-of-states mass. It leaves out capture through excited or hydrogen-like states, other vibrations, Auger capture and light, so a real one can be far larger. The carrier is taken to be in its band, though many oxides trap holes by themselves. A host's atom between the sites, with an empty site beside it, has sometimes just swung aside by about 1 Å, with its bonds whole. A small v is a vacancy.", "notes_with_values_in_HSE06_unless_they_name_another_method": ["In this host HSE06 traps a hole with no defect, about 0.24 eV from its band's edge. So a defect binds one only by as much as its level is deeper than that.", "Some of these results are doubtful; see the notes after them."], "band_gap_eV": {"HSE06": 4.21, "DD-r²SCAN": 5.54, "HISS": 5.39, "r²SCAN": 3.02}, "level_above_valence_band_eV": {"HSE06": 1.21, "DD-r²SCAN": 1.6, "HISS": 1.68, "r²SCAN": 0.14}, "distance_between_the_minima_u½Å": {"HSE06": 4.35, "DD-r²SCAN": 4.36, "HISS": 4.47, "r²SCAN": 4.16}, "longest_move_of_an_atom_Å": {"HSE06": 0.6, "DD-r²SCAN": 0.59, "HISS": 0.6, "r²SCAN": 0.58}, "part_of_each_relaxation_energy_from_ions_beyond_the_cell_eV": 0.3, "states": [{"charge": 2, "net_spin_μB": 0, "structure_in_HSE06": "One F lies on a 3-fold site of O, with 3 Ga at 1.94 to 2.20 Å. One N lies 0.60 Å from a 3-fold site of O, with 1 O at 1.51 Å and 3 Ga at 1.97 to 2.01 Å. Those two atoms are 3.11 Å apart.", "relaxation_is_a_rough_one_from_an_extended_curve_in": "r²SCAN", "relaxation_energy_eV": {"HSE06": 2.27, "DD-r²SCAN": 2.39, "HISS": 2.7, "r²SCAN": 1.47}, "phonon_energy_meV": {"HSE06": 81, "DD-r²SCAN": 79, "HISS": 86, "r²SCAN": 71}, "Huang_Rhys_factor": {"HSE06": 28.0, "DD-r²SCAN": 30.0, "HISS": 32.0, "r²SCAN": 20.0}}, {"charge": 1, "net_spin_μB": 1, "structure_in_HSE06": "One F lies on a 3-fold site of O, with 3 Ga at 1.92 to 2.24 Å. One N lies on a 3-fold site of O, with 3 Ga at 1.89 to 1.93 Å. Those two atoms are 2.89 Å apart.", "relaxation_is_a_rough_one_from_an_extended_curve_in": "HSE06, DD-r²SCAN, HISS and r²SCAN", "relaxation_energy_eV": {"HSE06": 4.12, "DD-r²SCAN": 4.47, "HISS": 4.83, "r²SCAN": 3.7}, "phonon_energy_meV": {"HSE06": 33, "DD-r²SCAN": 35, "HISS": 35, "r²SCAN": 33}, "Huang_Rhys_factor": {"HSE06": 120.0, "DD-r²SCAN": 120.0, "HISS": 130.0, "r²SCAN": 110.0}}], "electron_capture": {"reaction": "F_O–N_O(+2) + e⁻ → F_O–N_O(+1)", "centre": "attractive", "energy_released_eV": {"HSE06": 3.0, "DD-r²SCAN": 3.94, "HISS": 3.71, "r²SCAN": 2.88}, "barrier_rests_on_an_extended_curve_in": "HSE06, DD-r²SCAN, HISS and r²SCAN", "barrier_on_the_curves_eV": {"DD-r²SCAN": 0.02, "r²SCAN": 0.06}, "Marcus's_barrier_eV": {"HSE06": 0.0, "DD-r²SCAN": 0.02, "HISS": 0.0}, "no_cross_section": "No usable electron–phonon coupling was obtained."}, "hole_capture": {"reaction": "F_O–N_O(+1) + h⁺ → F_O–N_O(+2)", "centre": "repulsive", "energy_released_eV": {"HSE06": 1.21, "DD-r²SCAN": 1.6, "HISS": 1.68, "r²SCAN": 0.14}, "Marcus's_barrier_eV": {"HSE06": 0.31, "DD-r²SCAN": 0.25, "HISS": 0.29}, "no_cross_section": "No usable electron–phonon coupling was obtained."}, "agreement_between_methods": {"the_level_lies": {"in the gap's lower half": "HSE06, DD-r²SCAN, HISS and r²SCAN"}, "the_lower_barrier_on_the_curves_is": {"the electron's": "HSE06, DD-r²SCAN, HISS and r²SCAN"}, "the_electron's_capture_is": {"not inverted": "HSE06, DD-r²SCAN, HISS and r²SCAN"}, "the_hole's_capture_is": {"not inverted": "HSE06, DD-r²SCAN, HISS and r²SCAN"}, "range_of_λ_among_the_hybrids_as_percent_of_its_mean": 16}, "atoms_in_HSE06": {"orbital_that_takes_the_carrier": "By Löwdin's projections at x = 0.5 and one k-point, which can make like atoms differ, it has 60% on N1 (mostly p) and 24% on O1 (mostly p), and 1% on the half of the atoms that is furthest from the defect.", "bonds_and_near_distances_that_change_most_Å_from_+2_to_+1": ["O1–N1 1.514 → 2.694", "Ga8–O1 2.287 → 1.967", "Ga7–O1 2.024 → 1.844", "Ga6–O1 2.023 → 1.844", "Ga4–F1 2.150 → 2.239", "Ga8–O3 1.915 → 1.998"], "columns": "atom | place at x = 0, in Å from the defect's middle | move to x = 1, in Å | moments at x = 0 and 1, in μB | Bader charges likewise", "nearest_atoms": ["F1 | 1.14 0.75 -0.76 | 0.08 0.07 -0.03 | 0.00 0.00 | -0.81 -0.81", "N1 | -1.14 -0.75 0.76 | 0.11 0.02 -0.59 | 0.00 0.78 | -0.91 -1.17", "O1 | -1.45 -0.73 2.24 | -0.17 0.00 0.55 | 0.00 0.05 | -0.94 -1.32", "Ga1 | 0.66 0.78 -2.63 | 0.00 0.01 0.01 | 0.00 0.00 | 2.01 2.01", "Ga2 | -2.07 0.79 -0.04 | 0.00 0.02 -0.09 | 0.00 0.03 | 1.92 1.92", "Ga3 | -2.07 -2.29 -0.05 | 0.00 0.00 -0.08 | 0.00 0.03 | 1.92 1.92", "Ga4 | 0.87 -0.85 0.65 | -0.03 -0.01 -0.02 | 0.00 0.02 | 2.01 2.00", "Ga5 | 0.81 2.43 0.62 | -0.02 -0.02 0.01 | 0.00 0.00 | 2.06 2.06", "O2 | -0.28 -0.75 -2.62 | 0.00 0.00 0.00 | 0.00 0.03 | -1.33 -1.32", "Ga6 | -0.59 0.86 3.14 | -0.07 -0.07 0.05 | 0.00 0.00 | 1.96 1.98", "Ga7 | -0.62 -2.33 3.17 | -0.07 0.06 0.06 | 0.00 0.00 | 1.97 1.98", "Ga8 | -3.72 -0.74 2.52 | 0.15 0.00 0.05 | 0.00 0.00 | 2.03 2.05", "O3 | -5.53 -0.74 1.90 | 0.08 0.00 0.00 | 0.00 0.00 | -1.35 -1.34"]}, "curves_in_HSE06": {"columns": "x | Q in u½Å | the cell's energy in eV above its own minimum, of F_O–N_O(+2) | of F_O–N_O(+1). Brackets mark a point that the curve leaves out, as one charge's electrons are changing their state there or before it, and a dash one that wasn't obtained.", "points": ["-0.31 | -1.37 | 2.680 | (5.736)", "-0.25 | -1.10 | 1.457 | (4.514)", "-0.18 | -0.79 | 0.622 | (3.678)", "-0.14 | -0.62 | 0.340 | (3.395)", "0.00 | 0.00 | 0.000 | (3.030)", "0.17 | 0.72 | 0.234 | 2.457", "0.33 | 1.45 | 0.673 | 1.392", "0.50 | 2.17 | 1.110 | 0.706", "0.67 | 2.90 | 1.471 | 0.294", "0.83 | 3.62 | 1.748 | 0.071", "1.00 | 4.35 | 1.971 | 0.000", "1.23 | 5.36 | 2.280 | 0.132", "1.50 | 6.52 | 2.742 | 0.594", "1.77 | 7.70 | 3.418 | 1.398", "2.06 | 8.93 | (4.374) | 2.608"]}, "host_crystal": {"primitive_cell_Å": ["0.0000 3.0398 0.0000", "-1.3888 0.0000 5.6410", "6.1283 -1.5199 0.0022"], "supercell_matrix": [[-2, -2, -1], [-4, 1, 0], [1, -1, -2]], "nearest_image_Å": 12.6, "means_over_directions_in_r²SCAN": {"optical_permittivity": 3.78, "static_permittivity": 11.0, "mean_longitudinal_optical_phonon_meV": 80}, "masses_of_one_band_and_valley_in_HSE06": {"electron": {"density_of_states": 0.27, "harmonic_mean": 0.27}, "hole": {"density_of_states": 3.7, "harmonic_mean": 3.6}}}, "notes_on_the_results": {"notes_with_values_in_HSE06_unless_they_name_another_method": ["At the other charge's structure F_O–N_O(+2) has a lower electronic state than the one whose values are given: by 0.39 eV in HSE06 (net spin 2 μB), 0.45 eV in DD-r²SCAN (net spin 2 μB) and 0.33 eV in HISS (net spin 2 μB).", "In the search for starts this pair at +2 lay above its separated parts at every Fermi level, so there it isn't bound, and would last only while they can't move.", "In HSE06 and HISS an atom moves by over 0.6 Å, so one straight vibration describes the change only roughly."]}, "run_times": ["HSE06 relaxation and search for lower electronic states in our DFT code, 3 runs (170 atoms): 21 to 40 s each on one H100.", "HSE06 in our DFT code: both charges' relaxations, the points of both curves, and the searches for lower electronic states (170 atoms): 238 s on one H100.", "HSE06 relaxation of the perfect supercell, and band edges in the primitive cell, in our DFT code (170 atoms): 19 s on one H200.", "DD-r²SCAN in our DFT code: both charges' relaxations, the points of both curves, and the searches for lower electronic states (170 atoms): 314 s on one H100.", "DD-r²SCAN relaxation of the perfect supercell, and band edges in the primitive cell, in our DFT code (170 atoms): 23 s on one H200.", "HISS in our DFT code: both charges' relaxations, the points of both curves, and the searches for lower electronic states (170 atoms): 313 s on one H100.", "HISS relaxation of the perfect supercell, and band edges in the primitive cell, in our DFT code (170 atoms): 51 s on one H200.", "r²SCAN in our DFT code: both charges' relaxations, the points of both curves, and the searches for lower electronic states (170 atoms): 1,115 s on 32 vCPUs (Intel Xeon 6975P-C).", "r²SCAN relaxation of the perfect supercell, and band edges in the primitive cell, in our DFT code (170 atoms): 30 s on 32 vCPUs (AMD EPYC)."]}